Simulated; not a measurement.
{"formula": "Ca9Sn3N2", "space_group": "P-3m1", "property": "plasma frequency and Fermi velocity", "method": {"name": "r²SCAN", "program": "The DFT code and BoltzTraP2 26.3.1", "known_error": "In our tests on 28 metals, its plasma frequencies missed the measured ones by 13% in the median and were mostly too high, most of all in the magnets Fe and FeSn, at 1.7 and 2.6 times the measured."}, "notes": ["BoltzTraP2 interpolated the bands from 181 irreducible k-points. The sums over the Fermi surface are at 300 K, without spin–orbit coupling. The plasma frequency is Drude's, unscreened. All electrons are taken to have one mean free path λ, which isn't calculated. Correlations that make electrons heavier are left out.", "These are the figures of the magnetic order that is given, and can change much with that order.", "The remaining notes are on the crystal's structure and ground state.", "r²SCAN can give a metal moments that are too large, or that the real one lacks, and can choose the wrong order."], "values": {"plasma_frequency_eV": 2.11, "rms_fermi_velocity_1e5_m_per_s": 3.09, "resistivity_times_mean_free_path_1e-16_ohm_m2": 38.9, "lowest_plasma_frequency_eV": 1.92, "highest_plasma_frequency_eV": 2.2, "resistivity_times_mean_free_path_along_best_axis_1e-16_ohm_m2": 35.4, "resistivity_times_mean_free_path_along_worst_axis_1e-16_ohm_m2": 48.4, "spin_polarisation_of_current_percent": -19}, "structure": {"cell": {"a": 6.966, "c": 8.562}, "sites": [["Ca", "3e", 0.5, 0, 0], ["Ca", "6i", 0.1751, 0.8249, 0.3203], ["Sn", "1a", 0, 0, 0], ["Sn", "2d", "1/3", "2/3", 0.661], ["N", "2d", "1/3", "2/3", 0.1667]], "relaxed_in": "r²SCAN", "starting_structure": "a calculated one from the Alexandria database"}, "ground_state": {"method": "r²SCAN", "program": "dft", "energy_above_hull_meV_per_atom": 0, "magnetic_order": "ferromagnetic"}, "notes_on_the_results": {"notes": ["The plasma frequency is 2.20 eV in the ab plane and 1.92 along c, with a root mean square of 2.11.", "The resistivity times λ is 35.4 × 10⁻¹⁶ Ω m² in the ab plane and 48.4 along c, with a harmonic mean of 38.9.", "The mean plasma frequency is 1.35 eV for the majority spin and 1.63 eV for the minority spin, which add in squares. In these sums the two spins have 0.25 and 0.21 states per eV and atom, with root-mean-square velocities of 2.65 and 3.55 × 10⁵ m/s. With one relaxation time, the current's spin polarisation is 19%, in favour of the minority spin."]}, "run_times": {"this_property": ["r²SCAN single point with band energies, 5 runs (14 atoms, 288 k-points, spin-polarised): from 25 s (bands at 38 k-points) to 50 s (bands at 320 k-points) on 16 vCPUs (AMD EPYC), summing to 3.4 min.", "BoltzTraP2, band interpolation and Boltzmann transport, 3 runs (14 atoms): from 3 s (8 bands, 38 irreducible k-points) to 3 s (9 bands, 181 irreducible k-points) on 4 vCPUs (AMD EPYC), summing to 9 s.", "Together these used 55 vCPU-minutes."]}}